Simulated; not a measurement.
{"formula": "Mg3Sb2", "space_group": "P-3m1", "property": "dielectric response", "method": {"name": "r²SCAN perturbation theory for the field, and r²SCAN+rVV10 finite displacements for the vibrations, at 0 K", "program": "dft", "known_error": "In our tests against measurements, in r²SCAN, electronic permittivities of main-group and closed-shell compounds were typically 4% too high (65 crystals), and static ones from 20 to 40 were 16% off (20, mostly measured at room temperature)."}, "notes": ["In our tests on crystals that have gaps under 1.5 eV and no Pb or Bi, the electronic permittivity was up to 40% off.", "The indices and the reflectance, at normal incidence, hold well below the gap and above the vibrations, and the polarisability is by Clausius and Mossotti's relation. A single permittivity is a mean over directions, and the single index and the reflectance follow from the mean electronic permittivity. The principal indices are listed lowest first, and the birefringence is their spread.", "Tensors have x along a and y in the plane of a and b, and a Born tensor is that of the atom at its site's listed position, with a row for each direction of the field. An element's sites are numbered in the structure's order.", "The listed frequencies are harmonic, at Γ and transverse, with each degenerate set given once. Stability away from Γ wasn't calculated.", "The values leave out spin–orbit coupling.", "The remaining notes are on the crystal's structure and ground state.", "A real form can lie above another if it is made at high pressure or temperature. DFT can also misrank two forms, as r²SCAN puts rutile above anatase, and hcp Co above bcc.", "Without spin–orbit coupling, a narrow gap in r²SCAN+rVV10 of a compound of Sb, Te, Hg or Tl can be too wide as well as too narrow.", "With spin–orbit coupling a gap in r²SCAN+rVV10 is usually too narrow, so it needn't be nearer the real one than the gap without."], "caution": "The crystal's structure or ground state is in some doubt; see the notes after the results.", "values": {"static_permittivity": 25.2, "electronic_permittivity": 11.3, "ionic_permittivity": 14.0, "refractive_index": 3.36, "principal_refractive_indices": [3.283, 3.283, 3.498], "birefringence": 0.215, "reflectance_below_the_gap": 0.293, "electronic_polarisability_Å3_per_formula_unit": 23.9, "static_permittivity_tensor": [[24.7, 0, 0], [0, 24.7, 0], [0, 0, 26.4]], "electronic_permittivity_tensor": [[10.8, 0, 0], [0, 10.8, 0], [0, 0, 12.2]], "born_charges_e": [{"site": "Mg1", "mean": 3.05}, {"site": "Mg2", "mean": 1.79, "tensor": [[1.8, 0, 0], [0, 1.8, 0], [0, 0, 1.77]]}, {"site": "Sb", "mean": -3.31, "tensor": [[-3.32, 0, 0], [0, -3.32, 0], [0, 0, -3.3]]}], "infrared_active_frequencies_cm-1": [122, 147, 231, 253], "permittivity_that_each_adds": [7.4, 4.68, 1.87, 0.04], "other_optical_frequencies_cm-1": [78, 123, 223, 250], "highest_polar_longitudinal_frequency_cm-1": 269}, "structure": {"cell": {"a": 4.554, "c": 7.216}, "sites": [["Mg", "1a", 0, 0, 0], ["Mg", "2d", "1/3", "2/3", 0.3666], ["Sb", "2d", "1/3", "2/3", 0.7721]], "relaxed_in": "r²SCAN+rVV10", "starting_structure": "a measured one from the Crystallography Open Database"}, "ground_state": {"method": "r²SCAN+rVV10", "program": "dft", "energy_above_hull_meV_per_atom": 7, "magnetic_order": "none"}, "notes_on_the_results": {"notes": ["Of the 14.0 that the ions add to the mean permittivity, 7.40 comes from the vibration at 122 cm⁻¹ (kinetic energy 93% Mg), 4.68 from that at 147 cm⁻¹ (80% Mg and 20% Sb) and 1.87 from that at 231 cm⁻¹ (84% Mg and 16% Sb). The polar vibrations' mean frequency, weighted by what each adds and taken over inverse squares, is 137 cm⁻¹.", "The lowest optical vibration's kinetic energy is 91% Sb, and the highest one's 97% Mg.", "The structure's symmetry forbids piezoelectricity.", "The remaining notes are on the crystal's structure and ground state.", "The crystal lies 7 meV per atom above another structure of this formula, one from the Materials Project in space group Ia-3."]}, "run_times": {"this_property": ["r²SCAN+rVV10 finite-difference Γ-point phonons with their ground state (5 atoms, 144 k-points): 12 s on 16 vCPUs (AMD EPYC).", "r²SCAN DFPT permittivity and Born charges with their ground state (5 atoms, 144 k-points, 1,152-point k-mesh for the density and further k-points of its own for the field's response): 1.8 min on 4 vCPUs (AMD EPYC).", "Together these used 10 vCPU-minutes."]}}